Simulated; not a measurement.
{"formula": "BaSrMgP2", "space_group": "Cmc2_1", "property": "Seebeck coefficient against doping and temperature", "of": {"carriers": "holes"}, "method": {"name": "Boltzmann equation at a constant relaxation time, on r²SCAN's bands with spin–orbit coupling and without rVV10", "program": "The DFT code and BoltzTraP2 26.3.1", "known_error": "In our only tests with gaps over 1 eV in r²SCAN, on three oxides and TiCoSb, whose gaps reach 2.2 eV, it fell short of all 14 measured coefficients, typically by a third. Our checks add no k-points between the lines that a note describes, so a value can occasionally be off by several times what they show, above all where many bands cross near an edge, as in a supercell."}, "notes": ["Each mass is that of one parabolic band with as many holes and the same conductivity or Seebeck coefficient.", "The values without an axis are for grains of all orientations side by side.", "While one sign of carrier conducts, the coefficient depends on how the relaxation time changes with energy, and not on its length. The second set of values has scattering in proportion to the density of states, which in doped crystals missed measurements by more, nearly always falling short, and sometimes had the wrong sign.", "Doping only moves the Fermi level in the static crystal's bands, which is crude at 10²¹ per cm³. Phonon drag and polarons are left out, and whether the crystal can be so doped or so heated isn't calculated.", "The remaining notes are on the crystal's structure and ground state.", "The gap in r²SCAN+rVV10 is typically 20 to 30% too narrow, by our tests."], "values": {"net_doping_per_cm3": [1e+18, 1e+19, 1e+20, 1e+21], "seebeck_coefficient_microvolt_per_K": {"300 K": [488, 294, 128, 59], "600 K": [610, 413, 230, 104], "900 K": [689, 492, 300, 141]}, "seebeck_coefficient_with_scattering_by_density_of_states_microvolt_per_K": {"300 K": [424, 230, 66, 12], "600 K": [522, 325, 139, 23], "900 K": [588, 392, 200, 49]}, "seebeck_coefficient_by_axis_microvolt_per_K": {"a": {"300 K": [484, 290, 124, 51], "600 K": [602, 405, 221, 94], "900 K": [677, 480, 289, 131]}, "b": {"300 K": [488, 293, 125, 71], "600 K": [614, 417, 236, 126], "900 K": [704, 508, 318, 164]}, "c": {"300 K": [506, 312, 148, 72], "600 K": [639, 442, 257, 112], "900 K": [711, 514, 320, 148]}}, "conductivity_over_relaxation_time_1e18_per_ohm_m_s": {"300 K": [0.033, 0.32, 2.8, 17], "600 K": [0.024, 0.24, 2.2, 16], "900 K": [0.019, 0.19, 1.8, 14]}, "conductivity_over_relaxation_time_by_axis_1e18_per_ohm_m_s": {"a": {"300 K": [0.068, 0.67, 5.6, 31], "600 K": [0.048, 0.48, 4.4, 28], "900 K": [0.035, 0.35, 3.3, 24]}, "b": {"300 K": [0.016, 0.16, 1.3, 8.1], "600 K": [0.012, 0.12, 1.1, 8.2], "900 K": [0.0095, 0.095, 0.91, 7.7]}, "c": {"300 K": [0.014, 0.14, 1.3, 12], "600 K": [0.013, 0.13, 1.2, 11], "900 K": [0.011, 0.11, 1.1, 9.4]}}, "undoped_seebeck_coefficient_microvolt_per_K": {"900 K": -361}, "undoped_seebeck_coefficient_with_scattering_by_density_of_states_microvolt_per_K": {"900 K": -570}, "undoped_seebeck_coefficient_by_axis_microvolt_per_K": {"a": {"900 K": -315}, "b": {"900 K": -349}, "c": {"900 K": -490}}, "undoped_conductivity_over_relaxation_time_1e18_per_ohm_m_s": {"900 K": 0.00077}, "undoped_conductivity_over_relaxation_time_by_axis_1e18_per_ohm_m_s": {"a": {"900 K": 0.0014}, "b": {"900 K": 0.0004}, "c": {"900 K": 0.00053}}, "undoped_carriers_of_each_sign_per_cm3": {"900 K": 1.3e+16}, "fermi_level_below_the_valence_band_top_eV": {"300 K": [-0.08, -0.02, 0.06, 0.23], "600 K": [-0.23, -0.11, 0.02, 0.2], "900 K": [-0.42, -0.24, -0.06, 0.17]}, "conductivity_mass_in_electron_masses": {"300 K": [0.86, 0.88, 1.0, 1.6], "600 K": [1.2, 1.2, 1.3, 1.8], "900 K": [1.5, 1.5, 1.6, 2.0]}, "seebeck_mass_in_electron_masses": {"300 K": [0.96, 0.97, 1.1, 2.0], "600 K": [1.2, 1.2, 1.3, 1.9], "900 K": [1.5, 1.5, 1.6, 1.9]}, "highest_power_factor_over_relaxation_time_1e10_W_per_m_K2_s": {"300 K": 6.0, "600 K": 17, "900 K": 28}, "doping_at_that_power_factor_per_cm3": {"300 K": 9e+20, "600 K": 8e+20, "900 K": 9e+20}, "seebeck_coefficient_at_that_power_factor_microvolt_per_K": {"300 K": 61, "600 K": 112, "900 K": 146}, "with_a_coefficient_of_at_least_100_microvolt_per_K": {"highest_power_factor_over_relaxation_time_1e10_W_per_m_K2_s": {"300 K": 4.5}, "doping_at_that_power_factor_per_cm3": {"300 K": 1e+20}, "seebeck_coefficient_at_that_power_factor_microvolt_per_K": {"300 K": 126}}, "gap_of_these_bands_eV": 1.45}, "structure": {"cell": {"a": 4.344, "b": 16.009, "c": 8.121}, "sites": [["Ba", "4a", 0, 0.054, 0], ["Sr", "4a", 0, 0.2009, 0.3403], ["Mg", "4a", 0, 0.4037, 0.1381], ["P", "4a", 0, 0.1785, 0.7039], ["P", "4a", 0, 0.4456, 0.8125]], "relaxed_in": "r²SCAN+rVV10", "starting_structure": "a calculated one, made by putting other elements into a structure from the Materials Project or the Crystallography Open Database and relaxing it with the learned potential PET-OMat"}, "ground_state": {"method": "r²SCAN+rVV10", "program": "dft", "energy_above_hull_meV_per_atom": 49, "magnetic_order": "none"}, "notes_on_the_results": {"notes": ["The bands have a gap of 1.45 eV, against a gap of 1.46 eV without spin–orbit coupling.", "Within 0.3 eV of their top, the valence bands have maxima at Γ (one valley), at Γ (one valley, 0.17 eV lower), at Γ (one valley, 0.27 eV lower) and at the zone-boundary point k = (0, 0, 0.5) (one valley, in one spin–orbit branch, 0.28 eV lower). Here k is in the reciprocal axes of the conventional cell. Valleys with a barrier of under 15 meV between them count as one. Where the coupling parts the spins, a valley that is named for a point may lie beside it. Where two bands cross, the interpolation can make the crossing look like a valley.", "The sums count the calculated bands' states within 1.2 eV of the band edges, with BoltzTraP2's limit on the Fermi function's argument (fd._FD_XMAX) set to 60. For the second set, our script finds the mean squared velocity at each energy in bins of 0.005 meV, on up to eight randomly shifted k-meshes.", "BoltzTraP2 interpolated the bands from 408 k-points that symmetry leaves distinct, and misses further points near the edges by about 1 meV. The crystal's lattice planes lie up to 8.1 Å apart, so each k-point near a band edge was put on a line of 16 across the zone, at right angles to those planes. As a check, the sums were repeated with lines of half as many, and with a Fourier series that is smoother from one line to the next, each time with other random shifts. That changes the given tables of Seebeck coefficients and conductivities by 5% or less, with a coefficient's size taken as at least 86 μV/K and at most 500.", "The undoped values hang on the gap, and the coefficient above all on the assumption that electrons and holes have the same relaxation time. At 900 K they hold only for a perfect crystal, since a real one's defects can outnumber so few carriers. At 300 and 600 K so few carriers cross the gap that they aren't given.", "The highest power factor is sought among the dopings of 10¹⁷ to 10²¹ per cm³ that give the coefficient the carriers' own sign, and leave the Fermi level within 0.5 eV of the gap. At 300 K its coefficient is under 100 μV/K in size, so the carriers' own conduction of heat would leave a poor thermoelectric.", "The remaining notes are on the crystal's structure and ground state.", "The crystal lies 49 meV per atom above another structure of this formula, one from OQMD in space group Cmc2_1 too but with its atoms arranged differently."]}, "run_times": {"this_property": ["r²SCAN single point, 2 runs (10 atoms): 11 s (40 k-points) and 18 s (160 k-points) on 4 vCPUs (AMD EPYC).", "r²SCAN single point with band energies, 2 runs (10 atoms, 40 k-points): 11 s (bands at 8 k-points) and 21 s (bands at 45 k-points) on 4 vCPUs (AMD EPYC).", "r²SCAN+SOC single point with band energies, 3 runs (10 atoms, 40 k-points): from 24 s (bands at 107 k-points) to 38 s (bands at 37 k-points) on 16 vCPUs, summing to 88 s.", "r²SCAN+SOC single point with band energies, 2 runs (10 atoms, 40 k-points, bands at 132 k-points): 7.0 to 7.3 min each on 4 vCPUs (Intel Xeon).", "BoltzTraP2, band interpolation and Boltzmann transport, 3 runs (10 atoms, 24 bands): from 16 s to 19 s (both of those: 408 irreducible k-points) on 4 vCPUs (Intel Xeon), summing to 52 s.", "BoltzTraP2, band interpolation and search for valleys (10 atoms, 24 bands, 150 irreducible k-points): 1 s on 4 vCPUs (AMD EPYC).", "Together these used 88 vCPU-minutes."]}}